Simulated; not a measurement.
{"formula": "Gd3Au3Bi4", "space_group": "I-43d", "property": "relaxed structure and formation energy", "method": {"name": "r²SCAN+rVV10", "program": "dft"}, "notes": ["A learned potential took the relaxation's first steps, and DFT finished it. No distortion of lower symmetry was looked for, except any that an order of spins or orbitals brings, so the crystal may be unstable against one.", "The values with spin–orbit coupling rest on a further run, with no atom moved and the spins started along c. All the others leave it out. In our tests on four compounds of Pb, formation energies lay 0.12 eV per atom below measured enthalpies on average without the coupling, and 0.03 below with it.", "The hull is built from a list of measured and predicted phases of these elements, in the same method. Most of those were relaxed by a learned potential and then loosely by DFT, which in a few left the potential's cell as it was.", "In our tests the cohesive energies of 22 transition metals missed by 0.4 eV per atom on average, and a compound carries its elements' errors in proportion.", "Without spin–orbit coupling, which lowers free atoms of Tl, Pb, Bi and Po, the cohesive energy is too high.", "The formation energy is relative to ferromagnetic hcp Gd, fcc Au and rhombohedral Bi.", "Our list of phases has no other structure of this formula, so none was compared.", "Its gap is called direct or indirect in the zone of the magnetic cell, which is twice as large as the crystal's primitive cell and folds its bands.", "Its band edges weren't searched for again with spin–orbit coupling, so its gap with that may be too wide. Its two gaps alone don't show whether spin–orbit coupling has inverted the bands.", "Without spin–orbit coupling, the gap in r²SCAN+rVV10 of a compound of Pb, Bi or Po can be far wider than the real one, as it is in PbTe and Bi₂Te₃.", "With spin–orbit coupling a gap in r²SCAN+rVV10 is usually too narrow, unless the bands are inverted, so it needn't be nearer the real one than the gap without.", "r²SCAN+rVV10 can choose the wrong magnetic order, or give one to a crystal that really has none."], "structure": {"cell": {"a": 10.1}, "sites": [["Gd", "12a", 0.375, 0, 0.25], ["Au", "12b", 0.875, 0, 0.25], ["Bi", "16c", 0.0901, 0.0901, 0.0901]], "relaxed_in": "r²SCAN+rVV10", "before_relaxation": {"source": "a calculated one from the Open Quantum Materials Database", "space_group": "I-43d", "cell": {"a": 10.164}, "sites": [["Gd", "12a", 0.375, 0, 0.25], ["Au", "12b", 0.875, 0, 0.25], ["Bi", "16c", 0.0921, 0.0921, 0.0921]]}}, "values": {"formation_energy_eV_per_atom": -0.766, "energy_above_hull_meV_per_atom": 0, "cohesive_energy_eV_per_atom": 4.22, "band_gap_eV": 0.51, "gap_is_direct": false, "least_direct_gap_eV": 0.54, "density_g_per_cm3": 12.24, "volume_Å3_per_atom": 25.76, "magnetic_order": "antiferromagnetic", "kind_of_order_is_decided_in_this_method": true, "net_moment_μB_per_formula_unit": 0.0, "formation_energy_with_spin_orbit_eV_per_atom": -0.746, "band_gap_with_spin_orbit_eV": 0.32, "dimensions_of_bonding": 3, "is_polar": false, "nearest_neighbours_Å": {"Au–Bi": 2.86, "Gd–Au": 3.09}, "neighbours": {"Gd": "4 Au at 3.09 Å and 8 Bi (4 at 3.42 and 4 at 3.57 Å)", "Au": "4 Bi at 2.86 Å and 4 Gd at 3.09 Å", "Bi": "3 Au at 2.86 Å and 6 Gd (3 at 3.42 and 3 at 3.57 Å)"}, "shortest_distances_of_other_pairs_Å": {"Bi–Bi": 3.71}, "lowest_mixture_of_other_formulas": [{"formula": "Gd3Au9Bi", "space_group": "P6_3/m", "share_of_atoms": 0.433, "formation_energy_eV_per_atom": -0.673, "structure_is_from": "OQMD"}, {"formula": "GdBi", "space_group": "Fm-3m", "share_of_atoms": 0.4, "formation_energy_eV_per_atom": -1.101, "structure_is_from": "the Materials Project"}, {"formula": "Bi", "share_of_atoms": 0.167}], "energy_above_that_mixture_meV_per_atom": -35}, "notes_on_the_results": {"notes": ["The relaxed crystal is itself among the listed phases, one built by analogy with a form of Sm₃Au₃Bi₄."], "on_the_method": {"known_error": "On compounds with a large volume per atom in our tests, it missed measured formation enthalpies by 0.06 eV per atom and volumes by 1.7% on average. Its competing phases and elements may have used any of our builds. Put on one zero, their energies agreed within 0.13 meV per atom in nine of ten, but about one magnetic run in fifty ended in another state."}}, "run_times": {"relaxation_and_ground_state": ["r²SCAN+rVV10 single point, 3 runs (20 atoms, spin-polarised): from 29 s to 40 s (both of those: 32 k-points, light settings) on 4 vCPUs (AMD EPYC), summing to 1.8 min.", "r²SCAN+rVV10 single point, 11 runs (spin-polarised): from 14 s (20 atoms, 32 k-points, light settings) to 2.5 min (40 atoms, 54 k-points) on 16 vCPUs, summing to 7.7 min.", "r²SCAN+rVV10 relaxation (20 atoms, 32 k-points, spin-polarised, 4 steps): 26 s on 16 vCPUs (AMD EPYC).", "r²SCAN+rVV10 single point with band energies, 5 runs (40 atoms, spin-polarised): from 99 s (3×3×3 k-mesh, bands at 15 k-points) to 9.4 min (54 k-points, bands at 74 k-points) on 16 vCPUs (AMD EPYC), summing to 25 min.", "r²SCAN+rVV10+SOC single point with band energies (40 atoms, 3×3×3 k-mesh, bands at 15 k-points): 5.6 min on 16 vCPUs (AMD EPYC).", "Together these used 10 vCPU-hours."]}}